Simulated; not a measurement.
{"formula": "Ba6Te3SeS2", "space_group": "C2/m", "property": "point defect", "of": {"defect": "N on S's site"}, "method": {"name": "HSE06 supercell at one k-point, with the atoms held where r²SCAN+rVV10 left them after a search in PBEsol, and corrected for its size", "program": "VASP 6.6.1, with our DFT code for the band gap and the permittivities, and pydefect 0.10.1 for the correction"}, "notes": ["Charges from +3 to −1 were calculated, in a supercell of 48 atoms whose images lie 12.6 Å apart. There, at one mean-value k-point, away from Γ, VASP relaxed 19 defect structures with PBEsol, and then, with r²SCAN+rVV10, the best at each charge that the defect held. A relaxation stops, often at its first step in the second functional, once it is predicted to gain under 4 meV more in the first or 8 meV in the second, and that gain is counted. One that runs out of steps may have up to 50 meV left. The size correction (after Kumagai and Oba) uses a static permittivity of 12.1 to 12.3 by axis.", "The remaining notes are on the crystal's structure and ground state.", "The gap in r²SCAN+rVV10 is typically 20 to 30% too narrow, by our tests.", "With spin–orbit coupling a gap in r²SCAN+rVV10 is usually too narrow, so it needn't be nearer the real one than the gap without."], "caution": "Some of these results are doubtful; see the notes after them.", "values": {"host_band_gap_eV": 2.35, "stable_charges": null, "transition_levels": [{"charges": "+2/0", "above_valence_band_eV": null, "below_conduction_band_eV": null}, {"charges": "0/-1", "above_valence_band_eV": 1.41, "below_conduction_band_eV": 0.94}]}, "structure": {"cell": {"a": 8.233, "b": 14.259, "c": 8.277, "beta": 109.37}, "sites": [["Ba", "4i", 0.2376, 0, 0.729], ["Ba", "8j", 0.246, 0.3306, 0.73], ["Te", "2a", 0, 0, 0], ["Te", "4g", 0, 0.3351, 0], ["Se", "2d", 0, 0.5, 0.5], ["S", "4h", 0, 0.167, 0.5]], "relaxed_in": "r²SCAN+rVV10", "starting_structure": "a calculated one from the Alexandria database"}, "ground_state": {"method": "r²SCAN+rVV10", "program": "our DFT code", "energy_above_hull_meV_per_atom": 26, "magnetic_order": "none"}, "notes_on_the_results": {"notes": ["VASP then ran HSE06 on four of the defect's structures and on the perfect cell, with the atoms held. Those are the states that were stable in r²SCAN or might become so, and the hybrid hasn't tested any other charge. The valence-band top is the perfect cell's highest level, moved by r²SCAN's step from its k-point to the true top, and the gap of 2.3 eV is HSE06's by our DFT code. These values leave out spin–orbit coupling, which narrows the ground state's gap by 0.23 eV.", "The study in r²SCAN has these doubts. The closed shell at a charge of +1 came out unstable beside a stable open one, from whose structure it wasn't started. So a lower form or spin of it may have been missed, and its energy and levels aren't settled. That charge may be the lowest in mid-gap, so the energy there isn't settled. The hybrid ran only on its structures, so a level beside a charge of +1 isn't settled here either.", "As the Fermi level rises through the gap, the defect's charge seems to go from +2 to 0, then −1. (+2/0) isn't settled, and came out 0.68 eV above the valence-band top and 1.66 eV below the conduction-band bottom. It takes more than one electron at once (negative U), and there the charge +1 lies 0.12 eV higher. (0/−1) lies 1.41 eV above the valence-band top and 0.94 eV below the conduction-band bottom.", "Counting from the valence-band top, the study from r²SCAN+rVV10's energies, in the same gap, has (+2/0) at 0.47 eV; (0/−1) at 1.28 eV. Not all of that study's levels are settled.", "At a charge of −1, it has 6 Ba at 2.94 to 3.03 Å, where S had 6 Ba at 3.26 Å. At a charge of 0, with one unpaired electron and 96% of the atoms' spin on one N, it has 6 Ba at 3.07 to 3.19 Å, where S had 6 Ba at 3.26 Å. At a charge of +2, with one unpaired electron and 69% of the atoms' spin on one N, it has 1 S at 1.64 Å and 2 Ba at 2.63 to 2.75 Å, where S had 6 Ba at 3.26 Å (of which 4 Ba are now 4.61 to 6.61 Å away), and lies 3.6 Å off the site.", "At a charge of +2 it has moved so far that it is really an interstitial beside a vacancy. Only the nearest neighbours are listed, so longer bonds may be left out."], "on_the_method": {"known_error": "Only two deep acceptors' levels were checked, which were 0.06 and 0.13 eV deeper than measured."}}, "run_times": {"this_property": ["Our DFT code, r²SCAN single point, 2 runs (12 atoms): 15 s (3×3×3 k-mesh) and 36 s (100 k-points) on 4 vCPUs (AMD EPYC).", "Our DFT code, r²SCAN single point with band energies, 3 runs (12 atoms, 3×3×3 k-mesh): from 11 s (bands at 47 k-points) to 21 s (bands at 75 k-points) on 16 vCPUs (AMD EPYC), summing to 43 s.", "Our DFT code, HSE06 single point with band energies (12 atoms, 3×3×3 k-mesh, bands at 3 k-points): 3.8 min on 16 vCPUs (Intel Xeon).", "Our DFT code, r²SCAN single point with band energies (12 atoms, 36 k-points, bands at 4 k-points): 29 s on 4 vCPUs (Intel Xeon).", "Our DFT code, r²SCAN DFPT Γ-point phonons, permittivity and Born charges with their ground state (12 atoms, 32 k-points, further k-points of its own for the field's response): 98 s on 16 vCPUs (Intel Xeon).", "pydefect, finite-size charge corrections, 23 runs: 1 to 3 s each on 4 vCPUs, summing to 55 s.", "Its runs, timed or not, include those on the perfect crystal, and the semilocal search for the defect's structures."]}}